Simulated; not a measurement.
{"formula": "Ba2Ag3Zn4Ga", "space_group": "P-4m2", "property": "Bader charges", "method": {"name": "r²SCAN, with Bader's analysis of the density", "program": "our DFT code", "known_error": "In our tests on over 100 crystals, our DFT code's and VASP's mean charges of an element differed by 0.01 e in the median, and by about 0.3 e at most, in perchlorates, where our DFT code's match a calculation with all the electrons."}, "notes": ["Sites are numbered by element in the order of the structure's list, and are given only where an element's atoms differ by 0.05 e or more.", "A Bader charge is not an oxidation state: in a salt it's usually smaller, and in an alloy it also counts how the atoms share the space.", "Our own script averages the atoms' charges, and gives any maximum of the density on a bond between two like atoms of a non-metal or metalloid to those atoms.", "Electrons between the atoms, as in an electride, count as an atom's unless the density has a maximum there."], "values": {"mean_charges_e": {"Ba": 1.26, "Ag": -0.61, "Zn": -0.09, "Ga": -0.35}, "charges_of_unlike_sites_e": {"Ag1": -0.47, "Ag2": -0.68, "Zn1": 0.01, "Zn2": 0.0, "Zn3": -0.18}, "mean_basin_volumes_Å3": {"Ba": 27.0, "Ag": 25.2, "Zn": 19.5, "Ga": 22.7}}, "structure": {"cell": {"a": 4.638, "c": 10.698}, "sites": [["Ba", "2g", 0, 0.5, 0.247], ["Ag", "1a", 0, 0, 0], ["Ag", "2g", 0, 0.5, 0.6245], ["Zn", "1c", 0.5, 0.5, 0.5], ["Zn", "1d", 0, 0, 0.5], ["Zn", "2g", 0, 0.5, 0.8795], ["Ga", "1b", 0.5, 0.5, 0]], "relaxed_in": "r²SCAN", "starting_structure": "a calculated one from the Alexandria database"}, "ground_state": {"method": "r²SCAN", "program": "our DFT code", "energy_above_hull_meV_per_atom": 63, "magnetic_order": "none"}, "run_times": {"this_property": ["Our DFT code, r²SCAN single point with Bader charges (10 atoms, 384 k-points): 46 s on 4 vCPUs (AMD EPYC)."]}}